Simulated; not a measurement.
{"formula": "Ca3Pt2", "space_group": "R-3", "property": "relaxed structure and formation energy", "method": {"name": "r²SCAN", "program": "our DFT code", "known_error": "On alloys and other crystals with few anions or none in our tests, it missed measured formation enthalpies by 0.05 eV per atom and volumes by 1.5% on average. Its competing phases and elements may have used any of our builds. Put on one zero, their energies agreed within 0.13 meV per atom in nine of ten, but about one magnetic run in fifty ended in another state."}, "notes": ["A learned potential took the relaxation's first steps, and DFT finished it. No distortion of lower symmetry was looked for, except any that an order of spins or orbitals brings, so the crystal may be unstable against one.", "The values with spin–orbit coupling rest on a further run, with no atom moved. All the others leave it out. In our tests on six compounds, our DFT code and VASP differed by 0.01 eV per atom on average in the coupling's effect on the formation energy.", "The hull is built from a list of measured and predicted phases of these elements, in the same method. Most of those were relaxed by a learned potential and then loosely by DFT, which in a few left the potential's cell as it was.", "In our tests the cohesive energies of 22 transition metals missed by 0.4 eV per atom on average, and a compound carries its elements' errors in proportion.", "The states at the Fermi level are averaged over about 0.1 eV.", "A label such as Ca1 counts that element's sites, in the structure's order.", "The formation energy is relative to fcc Ca and fcc Pt.", "Our list of phases has no other structure of this formula, so none was compared.", "The relaxed crystal is itself among the listed phases, one from the Materials Project."], "values": {"formation_energy_eV_per_atom": -0.911, "energy_above_hull_meV_per_atom": 0, "cohesive_energy_eV_per_atom": 4.43, "band_gap_eV": 0.0, "states_at_fermi_level_per_eV_per_atom": 0.38, "unenhanced_sommerfeld_coefficient_mJ_per_K2_per_mol_of_atoms": 0.89, "density_g_per_cm3": 6.78, "volume_Å3_per_atom": 25.0, "magnetic_order": "none", "formation_energy_with_spin_orbit_eV_per_atom": -0.861, "band_gap_with_spin_orbit_eV": 0.0, "states_at_fermi_level_with_spin_orbit_per_eV_per_atom": 0.4, "dimensions_of_bonding": 3, "is_polar": false, "nearest_neighbours_Å": {"Ca–Pt": 2.88}, "neighbours": {"Ca1": "6 Pt at 3.06 Å and 8 Ca (2 at 3.37 and 6 at 3.48 Å)", "Ca2": "6 Pt (3 at 2.88 and 3 at 3.06 Å) and 4 Ca (1 at 3.37 and 3 at 3.51 Å)", "Ca3": "5 Pt at 2.95 to 3.26 Å and 3 Ca (1 at 3.48, 1 at 3.51 and 1 at 3.62 Å)", "Pt": "8 Ca at 2.88 to 3.26 Å and 1 Pt at 2.89 Å"}, "lowest_mixture_of_other_formulas": [{"formula": "Ca5Pt3", "space_group": "I4/mcm", "share_of_atoms": 0.64, "formation_energy_eV_per_atom": -0.869, "structure_is_by_analogy": true}, {"formula": "Ca5Pt4", "space_group": "Pnma", "share_of_atoms": 0.36, "formation_energy_eV_per_atom": -0.939, "structure_is_by_analogy": true}], "energy_above_that_mixture_meV_per_atom": -17}, "structure": {"cell": {"a": 8.779, "c": 16.853}, "sites": [["Ca", "3a", 0, 0, 0], ["Ca", "6c", 0, 0, 0.2002], ["Ca", "18f", 0.0083, 0.2622, 0.594], ["Pt", "18f", 0.0194, 0.6124, 0.5666]], "relaxed_in": "r²SCAN", "before_relaxation": {"source": "a calculated one from the Materials Project", "space_group": "R-3", "cell": {"a": 8.796, "c": 16.878}, "sites": [["Ca", "3a", 0, 0, 0], ["Ca", "6c", 0, 0, 0.2004], ["Ca", "18f", 0.0083, 0.2616, 0.5942], ["Pt", "18f", 0.0199, 0.6122, 0.5665]]}}, "notes_on_the_results": {"notes": ["No lower state came from starting with parallel spins."]}, "run_times": {"relaxation_and_ground_state": ["The learned potential PET-MAD, first guess at the structure, which DFT may not use (15 atoms): 12 s on 4 vCPUs (AMD EPYC).", "Our DFT code, r²SCAN single point, 2 runs (15 atoms): 13 s (80 k-points, light settings) and 20 s (3×3×3 k-mesh, spin-polarised) on 4 vCPUs.", "Our DFT code, r²SCAN single point, 3 runs (15 atoms): from 8 s (80 k-points, spin-polarised, light settings) to 16 s (324 k-points) on 16 vCPUs (AMD EPYC), summing to 34 s.", "Our DFT code, r²SCAN relaxation (15 atoms, 5×5×5 k-mesh, 3 steps): 11 s on 16 vCPUs (AMD EPYC).", "Our DFT code, r²SCAN single point with band energies (15 atoms, 162 k-points, bands at 112 k-points): 19 s on 16 vCPUs (AMD EPYC).", "Our DFT code, r²SCAN single point with density of states (15 atoms, 4×4×4 k-mesh, 8×8×8 k-mesh for the density of states): 17 s on 16 vCPUs (AMD EPYC).", "Our DFT code, r²SCAN+SOC single point with density of states (15 atoms, 4×4×4 k-mesh, 8×8×8 k-mesh for the density of states): 49 s on 16 vCPUs (AMD EPYC).", "Together these used 38 vCPU-minutes."]}}